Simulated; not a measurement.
{"material": "amorphous SiO₂/largely crystalline HfO₂ with an oxide layer of 75% Ti and 25% Ta", "family": "dipole layers between amorphous silica and largely crystalline hafnia", "design": {"dopant": "Ti", "codopant": "Ta", "share": 25}, "added_cations_1e14_per_cm2": {"Ta": 1.81, "Ti": 5.44}, "method": "Learned potentials made this structure. NEP89 quenched the two films, and PET-MAD relaxed them, and then, with every mass set to 25 u, melted the middle of the stack at 5000 K, held it at 3200 K for 4.5 ps, cooled it to 1400 K in 9 ps and then to 100 K, and relaxed it. r²SCAN at 500 eV (PAW, Γ point, dipole correction) then relaxed it for up to 12 steps, towards 0.12 eV/Å. Atoms tagged 0 stayed where the potentials put them, and those tagged 2 moved as one body. The undoped stacks' and crystalline oxides' values were calculated beforehand in the DFT code, with the same PAW files. A threshold shift is the vacuum step of a blank, which is the same stack with a layer of HfO₂, less this stack's.", "check_against_measurements": "This method missed its check: for six elements, differences between mean shifts were 0.32 V off, where 0.25 was allowed and predicting no change gives 0.44. That supports a large change's direction, and not its size. The other quantities are unchecked. Measured with Ti alone, in other stacks: about +0.25 V for 1 nm of its oxide (Maeng et al., Applied Physics Letters 96, 082905, 2010).", "limits": "There is no silicon channel, gate metal or fixed charge, and the layer was put at the interface by hand. The potentials have no explicit long-range electrostatics. PET-MAD's energies favour large dipoles more than r²SCAN's do, so it probably exaggerates differences between layers. The slab's free faces can set its gap. The melt's height is fixed by an assumed volume for each oxide, which the added thickness mostly repeats.", "note": "This is one small glass. Its step scatters from glass to glass by 0.6 to 1.2 V, depending on the layer, so only the mean of many is a prediction. A state's shares are as the DFT code divides it among the atoms, and another division would give other shares.", "zero_of_the_shifts": "The blank only adds HfO₂ to HfO₂, which should shift nothing, yet its vacuum step lies 0.26 ± 0.05 V from that of the stack with no layer, for an unknown cause. So the zero of these shifts is unsure by about that much, and those from the blank were mostly more negative than the measured ones.", "threshold_shift_of_all_cells_V": {"mean": -0.002, "standard_error": 0.066, "cells": 128, "mean_from_the_stack_with_no_layer": 0.263}, "r2SCAN": {"vacuum_step_hafnia_less_silica_eV": -0.66, "slab_gap_eV": 3.181, "highest_filled_state_shares": {"O": 0.94, "Si": 0.0, "Hf": 0.05, "Ti": 0.0, "Ta": 0.0}, "lowest_empty_state_shares": {"O": 0.22, "Si": 0.0, "Hf": 0.02, "Ti": 0.7, "Ta": 0.06}, "threshold_shift_V": 0.112, "largest_force_left_eV_per_angstrom": 0.222, "dopants": {"Ta": {"effective_coordination_number": 4.68, "oxygen_bond_angstrom": 1.916, "share_of_its_oxygens_on_Si": 0.27, "share_of_its_oxygens_on_Hf": 0.64}, "Ti": {"effective_coordination_number": 4.63, "oxygen_bond_angstrom": 1.875, "share_of_its_oxygens_on_Si": 0.22, "share_of_its_oxygens_on_Hf": 0.52}}, "Si_O_Si_bridges": 43, "oxygens_on_one_Si": 10, "O_O_bonds": 0}, "structure_from_the_learned_potentials": {"cell_angstrom": [10.5, 10.5, 29.0], "elements": "O O Si Si O O O O O Si O O O Si Si Si O O Si O Si O O Si O Si O Si O O O O O O O Si Si O Si O Si Si Si O O O Si Si O Si O O O O Si O O Si O O O O O O Si O O O O O Si O Hf O O O O Hf Hf Hf O O O O O Hf O Hf O Hf O O O O Hf Hf O O Hf O O O Hf Hf Hf O O O O Hf O O Hf O O Hf Hf O O O O O O O O Hf O Hf O O O O Hf O O O Hf Hf O Hf O O Hf O O O O O Ti Ta Ti O O Ti Ta O Ti O O O O O O Ti O O Ti O O", "tags": "0101110001010011111010110011101101100000001000010100000110111011010100112212122211112121211122221212111212221122211211221221111211121221222112121111111111111111111111111", "positions_angstrom": [[4.548, 9.423, 6.18], [9.717, 3.557, 9.362], [1.286, 8.733, 8.789], [10.316, 3.054, 10.813], [5.846, 1.5, 9.6], [3.084, 1.446, 10.344], [8.358, 1.677, 8.35], [8.595, 7.397, 7.644], [8.01, 4.345, 7.456], [4.216, 5.504, 10.026], [7.079, 8.586, 5.691], [0.507, 1.603, 10.777], [4.397, 6.359, 8.567], [4.321, 5.8, 7.071], [1.638, 6.574, 14.698], [8.621, 1.485, 12.697], [8.776, 8.951, 9.793], [4.015, 5.783, 17.87], [9.06, 6.512, 11.634], [0.946, 1.65, 8.332], [9.318, 7.56, 9.06], [2.76, 8.645, 8.102], [5.704, 4.34, 12.911], [6.242, 5.769, 12.337], [8.089, 6.135, 5.464], [7.242, 4.876, 6.111], [8.914, 8.028, 12.201], [4.353, 2.238, 9.641], [1.163, 8.129, 14.649], [6.336, 0.711, 5.208], [2.13, 5.844, 13.29], [2.759, 5.821, 10.732], [6.229, 2.314, 7.248], [2.918, 6.547, 15.725], [3.992, 1.773, 13.113], [0.662, 1.818, 6.722], [0.393, 9.435, 6.115], [3.767, 2.085, 8.182], [6.037, 2.273, 5.65], [2.039, 2.406, 6.146], [8.977, 3.139, 7.919], [6.831, 1.205, 8.248], [1.58, 1.008, 9.758], [0.237, 0.528, 5.816], [6.647, 10.227, 7.627], [4.456, 2.57, 5.509], [3.451, 2.866, 6.765], [8.286, 9.256, 11.344], [1.895, 8.942, 5.673], [1.547, 5.472, 11.807], [9.952, 2.892, 6.637], [6.951, 3.549, 5.139], [3.434, 4.455, 7.047], [9.718, 8.455, 5.521], [8.378, 7.651, 6.056], [4.421, 3.847, 9.983], [1.028, 3.99, 11.384], [3.227, 8.516, 6.528], [6.713, 9.269, 11.787], [0.534, 5.677, 15.419], [8.972, 8.806, 14.99], [3.613, 6.975, 6.2], [4.091, 9.328, 13.07], [5.441, 6.04, 10.951], [6.135, 9.835, 6.13], [8.801, 6.394, 10.033], [0.512, 7.299, 8.966], [0.126, 6.252, 11.856], [0.296, 9.447, 7.728], [5.799, 5.492, 6.505], [3.731, 5.256, 16.318], [1.474, 9.875, 9.923], [1.468, 0.1, 22.332], [5.303, 8.854, 21.852], [3.691, 8.85, 18.197], [0.1, 0.104, 23.804], [6.363, 7.155, 20.138], [9.305, 1.849, 23.432], [1.467, 7.1, 22.33], [9.305, 8.848, 23.434], [1.219, 3.547, 20.18], [3.917, 0.081, 20.09], [4.003, 1.352, 17.932], [8.712, 9.132, 17.984], [5.348, 7.103, 23.81], [6.844, 5.322, 16.155], [8.16, 0.099, 23.86], [5.255, 5.468, 19.687], [2.58, 1.85, 22.048], [10.326, 5.382, 19.699], [1.4, 1.789, 18.296], [6.446, 3.588, 20.215], [0.1, 7.102, 23.805], [8.159, 3.6, 23.859], [4.052, 8.848, 23.436], [6.716, 7.1, 22.337], [9.162, 1.162, 14.184], [0.052, 5.356, 21.847], [2.489, 10.489, 18.635], [7.828, 1.85, 22.048], [6.907, 7.272, 16.541], [6.191, 9.516, 14.995], [5.399, 0.631, 16.596], [1.467, 3.6, 22.331], [5.159, 8.832, 19.695], [8.159, 7.099, 23.861], [5.348, 0.102, 23.809], [7.829, 5.351, 22.047], [1.168, 8.822, 18.294], [5.079, 1.829, 19.756], [7.83, 8.849, 22.048], [5.348, 3.602, 23.811], [4.052, 5.349, 23.437], [1.428, 5.375, 18.353], [9.216, 3.578, 19.994], [4.053, 1.848, 23.437], [7.822, 3.497, 18.529], [9.245, 7.035, 19.764], [0.053, 8.854, 21.848], [5.302, 5.354, 21.853], [1.193, 0.113, 20.214], [0.1, 3.601, 23.803], [2.907, 3.601, 23.859], [6.493, 1.812, 18.285], [5.053, 5.002, 15.441], [10.424, 1.842, 19.768], [3.894, 7.079, 20.012], [6.717, 0.099, 22.337], [6.522, 5.028, 18.136], [1.22, 7.125, 20.218], [5.694, 2.226, 15.361], [2.908, 0.099, 23.859], [2.487, 7.181, 18.605], [0.052, 1.855, 21.846], [2.581, 8.85, 22.044], [9.144, 0.094, 19.971], [9.304, 5.35, 23.433], [6.716, 3.6, 22.337], [5.301, 1.855, 21.853], [2.392, 3.552, 18.372], [9.082, 1.748, 18.136], [2.907, 7.1, 23.858], [10.171, 8.747, 19.703], [2.58, 5.35, 22.046], [2.915, 3.884, 16.469], [7.637, 0.478, 16.49], [9.316, 4.986, 17.871], [6.509, 0.078, 20.179], [0.147, 9.675, 14.706], [7.685, 8.927, 16.312], [5.776, 8.796, 13.322], [9.153, 2.828, 11.946], [3.701, 0.196, 15.515], [3.143, 0.208, 13.838], [5.558, 2.601, 13.591], [1.357, 0.107, 13.646], [7.8, 0.227, 18.649], [7.853, 5.602, 12.207], [5.918, 6.979, 13.363], [7.899, 3.46, 16.434], [10.42, 2.975, 15.894], [8.887, 0.182, 11.777], [6.167, 9.62, 17.901], [9.675, 4.668, 16.057], [3.99, 3.594, 19.561], [8.436, 5.478, 15.014], [9.328, 1.593, 16.068], [6.98, 1.703, 12.814], [0.059, 0.181, 16.187]]}, "structure_after_r2SCAN": {"cell_angstrom": [10.5, 10.5, 29.0], "elements": "O O Si Si O O O O O Si O O O Si Si Si O O Si O Si O O Si O Si O Si O O O O O O O Si Si O Si O Si Si Si O O O Si Si O Si O O O O Si O O Si O O O O O O Si O O O O O Si O Hf O O O O Hf Hf Hf O O O O O Hf O Hf O Hf O O O O Hf Hf O O Hf O O O Hf Hf Hf O O O O Hf O O Hf O O Hf Hf O O O O O O O O Hf O Hf O O O O Hf O O O Hf Hf O Hf O O Hf O O O O O Ti Ta Ti O O Ti Ta O Ti O O O O O O Ti O O Ti O O", "tags": "0101110001010011111010110011101101100000001000010100000110111011010100112212122211112121211122221212111212221122211211221221111211121221222112121111111111111111111111111", "positions_angstrom": [[4.548, 9.423, 6.18], [9.722, 3.57, 9.33], [1.286, 8.733, 8.789], [10.312, 3.043, 10.766], [5.844, 1.484, 9.589], [3.078, 1.463, 10.35], [8.358, 1.677, 8.35], [8.595, 7.397, 7.644], [8.01, 4.345, 7.456], [4.279, 5.491, 9.994], [7.079, 8.586, 5.691], [0.484, 1.582, 10.769], [4.397, 6.359, 8.567], [4.321, 5.8, 7.071], [2.071, 6.209, 14.636], [8.567, 1.527, 12.603], [8.8, 8.964, 9.694], [4.607, 5.278, 17.594], [9.213, 6.595, 11.663], [0.946, 1.65, 8.332], [9.337, 7.55, 9.046], [2.76, 8.645, 8.102], [5.891, 4.222, 12.653], [6.313, 5.723, 12.242], [8.089, 6.135, 5.464], [7.242, 4.876, 6.111], [9.248, 8.175, 12.078], [4.358, 2.234, 9.642], [1.699, 7.775, 14.63], [6.336, 0.711, 5.208], [2.356, 5.518, 13.183], [2.816, 5.82, 10.667], [6.229, 2.314, 7.248], [3.435, 6.035, 15.522], [4.054, 1.848, 13.293], [0.662, 1.818, 6.722], [0.393, 9.435, 6.115], [3.767, 2.085, 8.182], [6.037, 2.273, 5.65], [2.039, 2.406, 6.146], [8.977, 3.139, 7.919], [6.831, 1.205, 8.248], [1.581, 1.006, 9.762], [0.237, 0.528, 5.816], [6.647, 10.227, 7.627], [4.456, 2.57, 5.509], [3.451, 2.866, 6.765], [8.38, 9.273, 11.246], [1.895, 8.942, 5.673], [1.641, 5.387, 11.732], [9.952, 2.892, 6.637], [6.951, 3.549, 5.139], [3.434, 4.455, 7.047], [9.718, 8.455, 5.521], [8.378, 7.651, 6.056], [4.448, 3.843, 9.947], [1.063, 3.965, 11.242], [3.227, 8.516, 6.528], [6.846, 9.017, 11.711], [0.975, 5.381, 15.438], [9.334, 8.335, 14.762], [3.613, 6.975, 6.2], [4.287, 9.391, 12.89], [5.555, 6.032, 10.838], [6.135, 9.835, 6.13], [8.895, 6.403, 10.076], [0.512, 7.299, 8.966], [0.252, 6.21, 11.949], [0.296, 9.447, 7.728], [5.799, 5.492, 6.505], [4.209, 4.731, 16.108], [1.478, 9.872, 9.921], [1.965, -0.484, 22.108], [5.8, 8.27, 21.629], [4.162, 8.279, 17.971], [0.597, -0.48, 23.581], [6.852, 6.594, 19.903], [9.802, 1.266, 23.208], [1.964, 6.516, 22.107], [9.802, 8.264, 23.211], [1.737, 2.931, 19.934], [4.407, -0.497, 19.848], [4.383, 0.925, 17.799], [9.116, 8.551, 17.741], [5.845, 6.519, 23.587], [7.346, 4.863, 15.995], [8.657, -0.484, 23.636], [5.745, 4.918, 19.472], [3.077, 1.266, 21.824], [10.865, 4.805, 19.487], [1.811, 1.174, 18.044], [6.937, 3.021, 20.001], [0.598, 6.519, 23.582], [8.657, 3.017, 23.635], [4.549, 8.265, 23.212], [7.214, 6.516, 22.113], [9.242, 1.131, 14.01], [0.55, 4.772, 21.624], [2.952, 9.911, 18.403], [8.325, 1.266, 21.825], [7.24, 6.791, 16.204], [6.47, 9.169, 14.889], [5.79, 0.183, 16.413], [1.965, 3.016, 22.107], [5.634, 8.272, 19.469], [8.656, 6.515, 23.638], [5.845, -0.482, 23.586], [8.326, 4.767, 21.824], [1.628, 8.237, 18.053], [5.538, 1.285, 19.566], [8.328, 8.266, 21.825], [5.846, 3.018, 23.587], [4.549, 4.766, 23.213], [1.983, 4.759, 18.141], [9.725, 3.016, 19.808], [4.55, 1.265, 23.214], [8.307, 2.928, 18.387], [9.75, 6.444, 19.541], [0.55, 8.271, 21.624], [5.799, 4.771, 21.63], [1.686, -0.478, 19.986], [0.597, 3.018, 23.58], [3.404, 3.017, 23.635], [6.932, 1.266, 18.104], [5.54, 4.398, 15.174], [10.896, 1.246, 19.547], [4.375, 6.495, 19.775], [7.214, -0.485, 22.114], [7.054, 4.488, 17.934], [1.714, 6.549, 19.984], [6.041, 1.84, 15.383], [3.405, -0.484, 23.636], [2.974, 6.607, 18.37], [0.55, 1.271, 21.622], [3.078, 8.267, 21.821], [9.634, -0.508, 19.742], [9.801, 4.766, 23.209], [7.213, 3.017, 22.113], [5.798, 1.272, 21.629], [2.903, 2.874, 18.137], [9.498, 1.201, 17.98], [3.404, 6.516, 23.634], [10.653, 8.159, 19.482], [3.077, 4.767, 21.823], [3.418, 3.355, 16.233], [8.048, -0.03, 16.315], [9.784, 4.435, 17.692], [7.005, -0.491, 19.969], [0.538, 9.205, 14.577], [8.068, 8.47, 16.096], [5.868, 8.637, 13.216], [9.139, 2.881, 11.89], [3.949, -0.174, 15.462], [3.335, 0.132, 13.822], [5.617, 2.674, 13.769], [1.586, -0.195, 13.522], [8.249, -0.332, 18.446], [7.941, 5.819, 12.291], [5.78, 6.83, 13.304], [8.427, 2.86, 16.258], [10.946, 2.506, 15.723], [8.739, 0.294, 11.573], [6.599, 9.108, 17.704], [10.229, 4.174, 15.917], [4.481, 3.078, 19.345], [8.914, 4.89, 14.859], [9.592, 1.296, 15.838], [6.96, 1.747, 12.848], [0.325, -0.239, 15.945]]}, "run_times": ["melt and quench of 2 cells with the learned potential PET-MAD, 64 runs (169 atoms): 2,321 to 8,262 s each on 4 vCPUs (AMD EPYC, Intel Xeon).", "r²SCAN relaxation, 128 runs (169 atoms): 108 to 1,834 s each on 16 vCPUs (AMD EPYC, Intel Xeon).", "HSE06 single point, 4 runs (169 atoms): 456 to 996 s each on 16 vCPUs (AMD EPYC, Intel Xeon)."]}